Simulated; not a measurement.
{"formula": "Nb3P", "space_group": "I-4", "property": "orbital make-up of the electronic states", "method": {"name": "r²SCAN, with Löwdin's projections of the states", "program": "our DFT code", "known_error": "In our tests on 61 crystals, our DFT code and VASP agreed within 0.05 eV on a centre and 1 point on a share nine times in ten, but another choice of orbitals often changes a share by 10 to 60% of itself, and typically moves a centre by 0.1 eV, or by 0.3 for an early metal's d and 0.7 for a metal's p."}, "notes": ["Our DFT code projects the states on free atoms' orbitals, made orthogonal by Löwdin's method, and our own script averages over energy, so counts and shares are approximate.", "A shell's centre is the mean energy of the middle 80% of its filled states, over all its element's atoms, and its marks are the means around their 10% and 90% points. Its count includes its share of the bonds, so a formally empty shell has one too.", "Energies are from the Fermi level, and states are counted down to −17 eV. A shell may have gaps between its marks, so its centre is a mean and needn't be a level. Weight in a distant band can pull a mark far out, and the centre too.", "Densities of states are of both spins, and are converged to about 5%, except beside narrow peaks and in dips. Those at the Fermi level are averaged over about 0.1 eV, so beside a steep edge they take in its tail.", "The rest of the states lies in shells that aren't named, such as most elements' outer s, or in no orbital, as between the atoms. Most metals' empty p shells aren't projected on, so their neighbours' counts and shares take in part of that weight.", "The remaining notes are on the crystal's structure and ground state.", "A real form can lie above another if it is made at high pressure or temperature. DFT can also misrank two forms, as r²SCAN puts rutile above anatase, and hcp Co above bcc."], "structure": {"cell": {"a": 10.195, "c": 5.073}, "sites": [["Nb", "8g", 0.0166, 0.1418, 0.2356], ["Nb", "8g", 0.0841, 0.5984, 0.0068], ["Nb", "8g", 0.1885, 0.7171, 0.5073], ["P", "8g", 0.0299, 0.2075, 0.7345]], "relaxed_in": "r²SCAN", "starting_structure": "a calculated one from the Materials Project"}, "values": {"filled_shells": {"Nb 4d": {"electrons_per_atom": 4.3, "centre_eV": -2.3, "lower_mark_eV": -5.6, "upper_mark_eV": -0.5}, "P 3p": {"electrons_per_atom": 3.5, "centre_eV": -4.93, "lower_mark_eV": -6.2, "upper_mark_eV": -2.6}}, "states_at_the_fermi_level_per_eV_per_atom": 0.65, "mean_states_per_eV_per_atom_in_ranges_from_the_fermi_level": {"−1.5 to 0 eV": 0.79, "−0.3 to 0 eV": 0.69, "0 to 0.3 eV": 0.62, "0 to 1.5 eV": 0.68}, "shares_at_the_fermi_level_percent": {"Nb 4d": 88, "P 3p": 3, "the rest": 9}, "states_at_the_fermi_level_per_eV_per_atom_of_its_element": {"Nb 4d": 0.76, "P 3p": 0.081}}, "ground_state": {"method": "r²SCAN", "program": "our DFT code", "energy_above_hull_meV_per_atom": 28, "magnetic_order": "none"}, "notes_on_the_results": {"notes": ["Within 1.5 eV of the Fermi level the density of states, per eV and atom and averaged over about 0.1 eV, is highest (1.00) at −1.25 eV. Within 1.5 eV of the Fermi level it is lowest (0.58) at +0.15 eV.", "The remaining notes are on the crystal's structure and ground state.", "The crystal lies 28 meV per atom above another structure of this formula, one from the Materials Project in space group P4_2/n."]}, "run_times": {"this_property": ["Our DFT code, r²SCAN single point with density of states (16 atoms, 8×8×8 k-mesh, 15×15×15 k-mesh for the density of states): 4.3 min on 16 vCPUs (Intel Xeon)."]}}